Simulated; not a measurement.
{"formula": "Sc2O2Se", "space_group": "Fddd", "property": "band gap", "method": {"name": "HSE06, without phonons or spin–orbit coupling, but for the values that name the coupling", "program": "dft", "known_error": "In our tests on 150 semiconductors to which it gave 1 to 4 eV, HSE06 missed the measured gap by 0.3 eV on average, and was up to about 1 eV too narrow in ionic ones."}, "caution": "The crystal's structure or ground state is in some doubt; see the notes after the results.", "values": {"band_gap_eV": 2.96, "gap_type": "direct", "valence_top_at": "Γ", "conduction_bottom_at": "Γ", "least_direct_gap_eV": 2.96, "band_gap_with_spin_orbit_eV": 2.92}, "structure": {"origin_choice": 2, "cell": {"a": 6.803, "b": 9.052, "c": 9.418}, "sites": [["Sc", "16f", 0.125, 0.4361, 0.125], ["O", "16g", 0.125, 0.125, 0.49], ["Se", "8a", 0.125, 0.125, 0.125]], "relaxed_in": "r²SCAN", "starting_structure": "a calculated one from the Alexandria database"}, "ground_state": {"method": "r²SCAN", "program": "dft", "energy_above_hull_meV_per_atom": 45, "band_gap_eV": 2.18, "magnetic_order": "none"}, "notes_on_the_results": {"notes": ["The gap with spin–orbit coupling is HSE06's, less the 0.04 eV that the coupling takes from the gap in r²SCAN on this structure.", "The remaining notes are on the crystal's structure and ground state.", "Another structure of this formula, one built by analogy with a form of Sc₂O₂S, in space group P6_3/mmc, lies 45 meV per atom below the crystal."]}, "run_times": {"this_property": ["HSE06 single point (10 atoms, 4×4×4 k-mesh): 13 s on 16 vCPUs (AMD EPYC).", "r²SCAN+SOC single point with band energies (10 atoms, 4×4×4 k-mesh, with a search for the band edges over many further k-points): 8 s on 16 vCPUs (AMD EPYC).", "Together these used 5.6 vCPU-minutes.", "Of these, the runs added for a study of the band edges with spin–orbit coupling (methods run: r²SCAN+SOC) used 2.1 vCPU-minutes.", "A calculation may also rest on runs that weren't added for it."]}}